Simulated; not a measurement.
{"formula": "Zr4CS", "space_group": "C2/m", "property": "electric field gradients and quadrupole couplings", "method": {"name": "r²SCAN", "program": "dft", "known_error": "In our tests on 74 crystals, 83 quadrupole couplings of various elements lay typically 10% from the measured ones, and within 25% four times in five, though small ones can be far off."}, "notes": ["The gradients are for atoms at rest. Vzz is the tensor's principal value of largest size. A coupling is the size of eQVzz/h, for the isotope's tabulated quadrupole moment Q (Stone, IAEA, INDC(NDS)-0833, 2021). A site's number counts its element's sites in the structure's order."], "caution": "Some of these results are doubtful; see the notes after them.", "values": {"sites": {"Zr1": {"Vzz_1e21_V_per_m2": -3.13, "asymmetry": 0.07, "isotope": "91Zr", "quadrupole_coupling_size_MHz": 13.3, "highest_NQR_line_MHz": 3.99}, "Zr2": {"Vzz_1e21_V_per_m2": -2.37, "asymmetry": 0.61, "isotope": "91Zr", "quadrupole_coupling_size_MHz": 10.1, "highest_NQR_line_MHz": 2.84}, "C": {"Vzz_1e21_V_per_m2": 0.27, "asymmetry": 0.11}, "S": {"Vzz_1e21_V_per_m2": -0.91, "asymmetry": 0.65, "Vzz_axis": "at 50° to its shortest bond (to Zr)", "isotope": "33S", "quadrupole_coupling_size_MHz": 1.52, "highest_NQR_line_MHz": 0.813}}}, "structure": {"cell": {"a": 12.294, "b": 3.384, "c": 6.106, "beta": 116.59}, "sites": [["Zr", "4i", 0.1322, 0, 0.8181], ["Zr", "4i", 0.3792, 0, 0.7441], ["C", "2a", 0, 0, 0], ["S", "2d", 0, 0.5, 0.5]], "relaxed_in": "r²SCAN", "starting_structure": "a calculated one from the Alexandria database"}, "ground_state": {"method": "r²SCAN", "program": "dft", "energy_above_hull_meV_per_atom": 80, "magnetic_order": "none"}, "notes_on_the_results": {"notes": ["By Löwdin's projections, S's p orbital along the axis of Vzz holds 1.53 electrons, and the two across it 1.50 each on average. These counts move charge from anions to cations, so they compare only between sites with like neighbours, and to about 0.03 electron. In our tests an imbalance of under 0.2 electron followed the gradient poorly.", "At Zr1, Zr2 and C, a coarser mesh of k-points may change the gradient by up to a quarter, or by 0.04 × 10²¹ V/m² where it is small."]}, "run_times": {"this_property": ["r²SCAN single point with electric field gradients, 2 runs (6 atoms): 9 s (1,728 k-points) and 24 s (3,888 k-points) on 16 vCPUs (AMD EPYC).", "r²SCAN single point (6 atoms, 864 k-points): 34 s on 4 vCPUs (Intel Xeon).", "Together these used 11 vCPU-minutes."]}}